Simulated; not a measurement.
{"formula": "CrPd12Au3", "space_group": "P4/mmm", "property": "orbital make-up of the electronic states", "method": {"name": "r²SCAN, with Löwdin's projections of the states", "program": "our DFT code", "known_error": "In our tests on 61 crystals, our DFT code and VASP agreed within 0.05 eV on a centre and 1 point on a share nine times in ten, but another choice of orbitals often changes a share by 10 to 60% of itself, and typically moves a centre by 0.1 eV, or by 0.3 for an early metal's d and 0.7 for a metal's p."}, "notes": ["Our DFT code projects the states on free atoms' orbitals, made orthogonal by Löwdin's method, and our own script averages over energy, so counts and shares are approximate.", "A shell's centre is the mean energy of the middle 80% of its filled states, over all its element's atoms, and its marks are the means around their 10% and 90% points. Its count includes its share of the bonds, so a formally empty shell has one too.", "Energies are from the Fermi level, and states are counted down to −12 eV, or −17 for Cr 3d. A shell may have gaps between its marks, so its centre is a mean and needn't be a level. Weight in a distant band can pull a mark far out, and the centre too.", "Densities of states are of both spins, and are converged to about 5%, except beside narrow peaks and in dips. Those at the Fermi level are averaged over about 0.1 eV, so beside a steep edge they take in its tail.", "The rest of the states lies in shells that aren't named, such as most elements' outer s, or in no orbital, as between the atoms. Most metals' empty p shells aren't projected on, so their neighbours' counts and shares take in part of that weight.", "These states are calculated without spin–orbit coupling, which would split Au 5d.", "The remaining notes are on the crystal's structure and ground state.", "r²SCAN puts the magnetic metals Cr, Fe and Co too low in energy beside many of their compounds, so one that has been made can seem unstable, most of all where that element is among its competing phases.", "r²SCAN can give a metal moments that are too large, or that the real one lacks, and can choose the wrong order."], "values": {"filled_shells": {"Cr 3d": {"electrons_per_atom": 4.8, "centre_eV": -1.82, "lower_mark_eV": -4.2, "upper_mark_eV": -0.2}, "Pd 4d": {"electrons_per_atom": 9.3, "centre_eV": -2.39, "lower_mark_eV": -4.7, "upper_mark_eV": -0.5}, "Au 5d": {"electrons_per_atom": 9.7, "centre_eV": -3.96, "lower_mark_eV": -5.3, "upper_mark_eV": -1.2}}, "states_at_the_fermi_level_per_eV_per_atom": 1.32, "mean_states_per_eV_per_atom_in_ranges_from_the_fermi_level": {"−1.5 to 0 eV": 1.8, "−0.3 to 0 eV": 1.67, "0 to 0.3 eV": 0.83, "0 to 1.5 eV": 0.4}, "shares_at_the_fermi_level_percent": {"Pd 4d": 81, "Cr 3d": 8, "Au 5d": 4, "the rest": 7}, "states_at_the_fermi_level_per_eV_per_atom_of_its_element": {"Cr 3d": 1.72, "Pd 4d": 1.43, "Au 5d": 0.27}}, "structure": {"cell": {"a": 3.944, "c": 15.769}, "sites": [["Cr", "1a", 0, 0, 0], ["Pd", "1c", 0.5, 0.5, 0], ["Pd", "1d", 0.5, 0.5, 0.5], ["Pd", "2h", 0.5, 0.5, 0.2463], ["Pd", "4i", 0, 0.5, 0.1191], ["Pd", "4i", 0, 0.5, 0.3736], ["Au", "1b", 0, 0, 0.5], ["Au", "2g", 0, 0, 0.247]], "relaxed_in": "r²SCAN", "starting_structure": "a calculated one from the Alexandria database"}, "ground_state": {"method": "r²SCAN", "program": "our DFT code", "energy_above_hull_meV_per_atom": 1, "magnetic_order": "antiferromagnetic"}, "notes_on_the_results": {"notes": ["Within 1.5 eV of the Fermi level the density of states, per eV and atom and averaged over about 0.1 eV, is highest (2.06) at −1.40 eV. Within 1.5 eV of the Fermi level it is lowest (0.25) at +0.75 eV."]}, "run_times": {"this_property": ["Our DFT code, r²SCAN single point with density of states (32 atoms, 7×7×7 k-mesh, 12×12×12 k-mesh for the density of states, spin-polarised): 12 min on 16 vCPUs (Intel Xeon)."]}}